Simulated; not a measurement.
{"molecule": "Sn(tBu)(NMe2)3", "what": "The cross section and rate for the ionisation of (tert-butyl)tris(dimethylamido)tin by electrons, with its polarisability, in the gas", "formula": "C10H27N3Sn", "ligands": {"tBu": "tert-butyl", "NMe2": "dimethylamido"}, "about": "Each species is calculated as one molecule in vacuum, in its lowest form found. Molecules are chosen to fill series, and some have never been made.", "series": ["The ions of Sn(NMe2)3X, in the gas", "The ions of Sn(tBu)X3, in the gas", "The ions of Sn(tBu)(NMe2)ₙ, in the gas"], "method": {"structure": "The lowest form found of the neutral, a singlet, from starts that the learned potential OrbMol-v2 proposed. It was relaxed in ωB97X-D3(BJ), in PySCF.", "cross_section": "The binary-encounter-Bethe (BEB) model of Kim and Rudd (Phys. Rev. A 50, 3954), a formula with no fitted constant, on the binding and kinetic energies of Hartree–Fock orbitals from PySCF 2.15.1. Those are in def2-TZVP. The level with the largest share (98%) of the orbital that ωB97X-D3(BJ)'s ion lacks is moved to ωB97M-V's vertical ionisation energy, as is any that lies above that, and the others keep Hartree–Fock's energies, which are often too deep. The rates depend strongly on those levels, so they're rougher than the peak. It's the total over all the ions that a collision gives, but leaves out excitation followed by autoionisation. Orbitals of like energies are listed together. Atoms beyond Ne have that basis uncontracted, and SBKJC core potentials, after Huo and Kim (Chem. Phys. Lett. 319, 576). Ionisation from those cores is left out.", "on_G₀W₀'s_levels": "The same sum, on ωB97X-D3(BJ)'s orbitals in that basis, with their binding energies from PySCF's G₀W₀ (density-fitted, by analytic continuation), and with no level moved. Each estimates a band of the photoelectron spectrum, without spin–orbit coupling, though beyond about 20 eV a real band often breaks up into satellites. Levels that DFT puts deeper than 40 eV only keep DFT's energies, and are marked so. A level's make-up is Löwdin's, in the free atoms' orbitals.", "dipole_and_polarisability": "ωB97M-V without its VV10 term, in PySCF, with all electrons in x2c-TZVPPall and diffuse functions. The polarisability is the electronic part alone, from the dipole in small static fields."}, "checks_against_measurements": ["On 13 measured peak cross sections of main-group molecules (etchants, CO2 and halides of Si, Ga, Ge and Sn), BEB on Hartree–Fock's levels is off by a mean of 1.54 Å² (20.6%), and it misses the limits that were set beforehand (20% in values, 50% in their differences, and 85% of those with the right sign). Its mean signed error is -9.8%, and its largest is 3.71 Å². Its differences between related molecules are 38% off, and 10 of the 11 that are clearly not zero have the right sign. On those 13, BEB on G₀W₀'s levels is off by 22.7%, and misses the limits too. On 7 more (alcohols, oxides of nitrogen and C2H2), which are too few to judge, the two are off by 12.5% and 20.6%, or 16.1% and 19.5% with a rough value for SiMe4.", "The rates, and the cross sections away from the peak, aren't checked.", "On 240 measured photoelectron bands up to 20 eV, of 50 small closed-shell molecules with no metal (matched in order), G₀W₀ is off by a mean of 0.24 eV (1.6%) and at most 1.0 eV, which passes the limit of 3% that was set beforehand. On 58 measured first bands of closed shells, many with heavy atoms, G₀W₀ is off by a mean of 0.15 eV (1.3%) and at most 0.5 eV, which passes the limit of 3% that was set beforehand. Radicals' aren't checked.", "On 16 measured polarisabilities (of hydrides, halides, three metallocenes and OsO4), ωB97M-V is off by a mean of 0.31 Å³ (3.6%), which passes the limit of 6% that was set beforehand, as do its trends. It had no case like this one, so this counts as unchecked."], "vertical_ionisation_energy_eV": {"ωB97M-V": 7.44, "PBE0-D3(BJ)": 6.98, "r²SCAN-D4": 6.65, "B2GP-PLYP-D3(BJ)": 7.22}, "Hartree–Fock_orbitals_[binding_eV,kinetic_eV,electrons]": [[8.8, 41.6, 4, "moved to the ionisation energy"], [9.7, 39.5, 2], [10.4, 32.2, 2], [11.8, 38.5, 2], [12.2, 37.4, 2], [12.9, 34.2, 4], [13.6, 33.6, 6], [14.1, 28.0, 6], [14.4, 27.2, 4], [14.8, 26.7, 4], [15.8, 33.6, 6], [16.2, 27.4, 8], [16.8, 25.6, 4], [17.1, 25.2, 4], [18.5, 26.3, 2], [20.4, 33.8, 2], [22.1, 38.6, 4], [22.8, 34.3, 2], [25.5, 35.9, 10], [29.5, 34.2, 2], [31.8, 45.9, 6], [305.7, 436.0, 20], [422.3, 601.9, 6]], "BEB_cross_section_Å²": {"8 eV": 0.243, "10 eV": 1.19, "12 eV": 2.47, "15 eV": 5.39, "20 eV": 13.3, "30 eV": 25.5, "50 eV": 35.7, "70 eV": 37.9, "100 eV": 36.9, "200 eV": 29.2, "500 eV": 17.0, "1000 eV": 10.3}, "its_peak": {"eV": 74, "Å²": 38.0}, "BEB_rate_coefficient_for_Maxwellian_electrons_m³_per_s": {"kT = 2 eV": {"value": 1.5e-15, "with_the_methods'_highest_and_lowest_ionisation_energies": [1.5e-15, 2.4e-15]}, "kT = 3 eV": {"value": 9.2e-15, "with_the_methods'_highest_and_lowest_ionisation_energies": [9.2e-15, 1.2e-14]}, "kT = 5 eV": {"value": 5.2e-14, "with_the_methods'_highest_and_lowest_ionisation_energies": [5.2e-14, 6e-14]}, "kT = 10 eV": {"value": 2.6e-13, "with_the_methods'_highest_and_lowest_ionisation_energies": [2.6e-13, 2.8e-13]}}, "on_G₀W₀'s_levels": {"G₀W₀_levels_[binding_eV,kinetic_eV,electrons,make-up]": [[7.7, 43.0, 4, "72% N 2p"], [8.6, 40.4, 2, "67% N 2p"], [9.7, 33.0, 2, "44% C 2p, 20% H 1s"], [10.9, 39.4, 2, "46% N 2p, 21% C 2p"], [11.2, 38.3, 2, "39% N 2p, 28% C 2p"], [12.0, 34.8, 4, "70% C 2p, 24% H 1s"], [12.7, 33.9, 6, "54% C 2p, 33% H 1s"], [13.2, 28.6, 4, "50% C 2p, 35% H 1s"], [13.5, 28.0, 6, "59% C 2p, 38% H 1s"], [13.8, 27.2, 4, "60% C 2p, 36% H 1s"], [14.6, 34.1, 6, "51% C 2p, 25% N 2p"], [15.0, 28.3, 8, "57% C 2p, 26% H 1s"], [15.5, 25.9, 4, "53% C 2p, 24% H 1s"], [15.7, 25.6, 4, "54% C 2p, 24% H 1s"], [16.9, 28.0, 2, "42% C 2p, 21% N 2p"], [18.2, 34.5, 2, "38% C 2p, 28% C 2s"], [19.6, 39.8, 4, "32% H 1s, 22% C 2p"], [20.1, 33.6, 2, "25% H 1s, 23% C 2s"], [22.5, 36.9, 10, "48% C 2s, 33% H 1s"], [25.3, 34.9, 2, "64% C 2s"], [27.0, 46.5, 6, "43% N 2s, 26% C 2s"], [279.7, 435.5, 20, "99% C 1s", "DFT's"], [391.3, 601.4, 6, "100% N 1s", "DFT's"]], "BEB_cross_section_Å²": {"8 eV": 0.0962, "10 eV": 1.2, "12 eV": 2.75, "15 eV": 6.8, "20 eV": 16.4, "30 eV": 30.1, "50 eV": 40.8, "70 eV": 42.7, "100 eV": 41.2, "200 eV": 32.2, "500 eV": 18.7, "1000 eV": 11.3}, "its_peak": {"eV": 71, "Å²": 42.7}, "BEB_rate_coefficient_for_Maxwellian_electrons_m³_per_s": {"kT = 2 eV": 1.6e-15, "kT = 3 eV": 1.1e-14, "kT = 5 eV": 6.2e-14, "kT = 10 eV": 3.1e-13}, "agreement": "Its first level, at 7.72 eV, is 4% above ωB97M-V's vertical ionisation energy. Its peak is 13% above that on Hartree–Fock's levels, and its rate at kT = 3 eV is 17% above theirs."}, "in_ωB97M-V": {"dipole_moment_D": 1.31, "mean_polarisability_Å³": 28.4}, "atoms_in_ωB97X-D3(BJ)_Å": "Sn 0.000 0.000 0.000; C -2.495 0.335 1.564; C -1.944 -0.707 0.582; C -2.926 -0.909 -0.576; C -1.707 -2.038 1.310; H -2.654 1.313 1.080; H -3.466 0.000 1.973; H -1.813 0.492 2.415; H -2.568 -1.654 -1.304; H -3.895 -1.273 -0.185; H -3.126 0.025 -1.123; H -2.659 -2.428 1.713; H -1.011 -1.920 2.156; H -1.288 -2.805 0.638; C 0.375 -2.145 -2.112; N 1.031 -1.350 -1.096; C 2.394 -1.005 -1.451; H 0.275 -1.624 -3.088; H -0.633 -2.441 -1.784; H 0.941 -3.078 -2.300; H 2.857 -0.408 -0.649; H 2.466 -0.424 -2.395; H 3.005 -1.919 -1.582; C 1.122 1.389 2.430; N 1.254 0.247 1.553; C 1.885 -0.896 2.177; H 0.619 2.216 1.905; H 2.115 1.754 2.759; H 0.540 1.163 3.349; H 2.920 -0.655 2.492; H 1.938 -1.737 1.467; H 1.345 -1.246 3.083; C -1.101 2.309 -1.630; N -0.041 1.880 -0.744; C 1.237 2.488 -1.064; H -2.065 1.877 -1.322; H -0.930 2.034 -2.693; H -1.213 3.410 -1.595; H 1.175 3.590 -0.974; H 2.011 2.139 -0.363; H 1.582 2.262 -2.095", "run_times": ["ωB97X-D3(BJ) relaxations of a neutral species, with its vibrations, and its single points in four functionals and with spin–orbit coupling, and its ions at that structure, its Hartree–Fock orbitals and its dipole in small fields, in PySCF (41 atoms): 3,025 s on 32 vCPUs (AMD EPYC).", "ωB97X-D3(BJ) single points of a neutral and its cation, with the neutral's Hartree–Fock orbitals and G0W0 levels, in PySCF (41 atoms): 1,122 s on 32 vCPUs (AMD EPYC)."]}